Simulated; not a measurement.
{"formula": "ZnTe", "space_group": "F-43m", "property": "a dopant's or impurity's charge states, levels and formation energy", "of": {"defect": "Si on Zn's site"}, "series": ["Guests on Zn's site in ZnTe (F-43m)", "Si on Zn's site in different crystals"], "results": {"r²SCAN+rVV10": {"method": {"name": "r²SCAN+rVV10 supercell at one k-point, searched from several starting structures in PBEsol, corrected for its size, and set against HSE06's band edges, with the energies of the states that are stable or nearly so from a larger supercell of 128 atoms", "program": "VASP 6.6.1 for the supercells and the alignment of the band edges, and our DFT code for the host's permittivities, gap in HSE06 and competing phases, with our own scripts for the search, the relaxations and the size correction", "known_error": "As it's run here, against 16 measured levels of s and p elements on a site (12 in Si or Ge), this method was 0.09 eV off on average, or 7% of the gap (34% at worst), where guessing mid-gap is 31% off. That passed our mark. It gave no value for 2 more. The tests of the method as it's run here weren't blind: the calculation, and our rules for which values count, were refined after results on those cases had been seen, though nothing was fitted to them. Formation energies were checked only for 8 interstitial 3d metals in Si, and were 0.43 eV (16%) from measured ones on average, and mostly too low.", "formation_energies": "They are VASP's, all lowered by 0.01 eV, which is our DFT code's difference from it on single points at a charge of 0, each with its own elements. That is because VASP's PAW files here are lighter."}, "values": {"host_band_gap_in_HSE06_eV": 2.32, "stable_charges": [2, 1, 0, -2], "transition_levels": [{"charges": "+2/+1", "above_valence_band_eV": 0.88, "below_conduction_band_eV": 1.44}, {"charges": "+1/0", "above_valence_band_eV": 1.06, "below_conduction_band_eV": 1.26}, {"charges": "0/-2", "above_valence_band_eV": 2.21, "below_conduction_band_eV": 0.12}], "formation_energy_with_fermi_level_at_valence_band_top_eV": {"+2": -0.08, "+1": 0.8, "0": 1.87, "-1": 4.21, "-2": 6.28, "-3": 8.77}, "formation_energy_with_fermi_level_in_mid_gap_eV": 1.87, "growth_for_these_energies": {"favours_the_defect": "most", "chemical_potentials_from_elements_at_0_K_eV": {"Si": 0.0, "Zn": -0.91}, "in_equilibrium_with": ["elemental Si", "solid Si₂Te₃ from our own calculations"]}, "unpaired_electrons": {"+2": 0, "+1": 1, "0": 0, "-2": 0}, "capture_of_a_carrier": {"charge_before": 1, "captures": "electron", "zero_phonon_line_eV": 1.26, "relaxation_energy_eV": 0.42, "mean_phonon_energy_meV": null, "huang_rhys_factor": null, "classical_barrier_to_nonradiative_capture_eV": null, "emission_peak_if_radiative_eV": 0.84, "emission_width_at_300_K_eV": 0.35}}, "bader_charges": {"method": "Bader's partition of r²SCAN+rVV10's density in our DFT code, on VASP's structures and spins, in units of e. They are usually much smaller than formal charges.", "by_the_cell's_charge": {"+2": {"guest": 0.8, "atom_that_it_replaces": 0.6, "nearest_neighbours": [{"element": "Te", "count": 4, "mean_charge": -0.47, "in_the_perfect_crystal": -0.6}]}, "+1": {"guest": 0.58, "atom_that_it_replaces": 0.6, "nearest_neighbours": [{"element": "Te", "count": 4, "mean_charge": -0.5, "in_the_perfect_crystal": -0.6}]}, "0": {"guest": 0.47, "atom_that_it_replaces": 0.6, "nearest_neighbours": [{"element": "Zn", "count": 3, "mean_charge": 0.59, "in_the_perfect_crystal": 0.6}, {"element": "Te", "count": 3, "mean_charge": -0.57, "in_the_perfect_crystal": -0.6}]}, "−2": {"guest": 0.2, "atom_that_it_replaces": 0.6, "nearest_neighbours": [{"element": "Zn", "count": 2, "mean_charge": 0.43, "in_the_perfect_crystal": 0.6}, {"element": "Te", "count": 1, "mean_charge": -0.61, "in_the_perfect_crystal": -0.6}]}}}, "second_code": {"method": "Our DFT code repeated the stable states in r²SCAN+rVV10 as single points on VASP's structures and spins, with its own PAW files and its own energies of the elements. It then searched each for a lower electronic state, with the spin free and the atoms held. The structures, the band edges, any change in a larger supercell and any hydrogen-like estimate are taken from the first calculation, so those aren't checked.", "levels_above_valence_band": {"(+2/+1)": {"VASP_eV": 0.88, "dft_eV": 0.9, "difference_as_percent_of_the_gap": 0.8}, "(+1/0)": {"VASP_eV": 1.06, "dft_eV": 1.07, "difference_as_percent_of_the_gap": 0.4}, "(0/−2)": {"VASP_eV": 2.21, "dft_eV": 2.21, "difference_as_percent_of_the_gap": 0.1}}, "formation_energy_from_the_elements_in_mid_gap": {"VASP_eV": 2.79, "dft_eV": 2.78, "difference_as_percent": -0.4}, "search_by_charge": {"+2": "It found no state more than 0.05 eV lower.", "+1": "It found no state more than 0.05 eV lower.", "0": "It found no state more than 0.05 eV lower.", "−2": "It found no state more than 0.05 eV lower."}}, "g0w0": {"method": "Our DFT code ran G₀W₀ from r²SCAN, without spin–orbit coupling, on the host's own cell, with a k-mesh of 4×4×4, and on the defect's closed shells, with the supercell's 54 sites and one k-point. A closed shell's quasiparticle gives the level with the atoms held, and our own code corrects that for the cell's size, taking its charge as a point. VASP's energy of the relaxation that follows is added where an electron leaves, and subtracted where one arrives. A level that takes several electrons at once is the mean of its steps. These levels weren't converged in the cell's size or checked against measurements, and a d or f level can depend strongly on the functional from which G₀W₀ starts.", "host's_gap_eV": 2.53, "levels": {"(+2/+1)": {"r²SCAN+rVV10's_level_as_percent_of_HSE06's_gap": 38, "G₀W₀'s_level_above_its_valence_band_eV": 1.07, "as_percent_of_its_gap": 42, "steps": [{"from_charge": 2, "to_charge": 1, "G₀W₀'s_level_with_the_atoms_held_eV": 1.32, "r²SCAN+rVV10's_relaxation_energy_eV": 0.32, "change_in_a_larger_supercell_eV": 0.07}]}, "(0/−2)": {"r²SCAN+rVV10's_level_as_percent_of_HSE06's_gap": 95, "G₀W₀'s_level_above_its_valence_band_eV": 2.46, "as_percent_of_its_gap": 97, "steps": [{"from_charge": 0, "to_charge": -1, "G₀W₀'s_level_with_the_atoms_held_eV": 2.8, "r²SCAN+rVV10's_relaxation_energy_eV": 0.25, "change_in_a_larger_supercell_eV": 0.1}, {"from_charge": -2, "to_charge": -1, "G₀W₀'s_level_with_the_atoms_held_eV": 1.32, "r²SCAN+rVV10's_relaxation_energy_eV": 0.61, "change_in_a_larger_supercell_eV": 0.34}]}}}}, "HSE06": {"method": {"name": "HSE06 supercell at one k-point, with the atoms relaxed from where r²SCAN+rVV10 left them after a search in PBEsol, and also from where the other hybrid did, and corrected for its size, with r²SCAN+rVV10's changes of energy in a larger supercell of 128 atoms", "program": "Our DFT code, after the semilocal runs in VASP 6.6.1, with our own scripts for the search, the relaxations and the size correction", "known_error": "As it's run here, against 18 measured levels of s and p elements on a site (13 in Si or Ge), this method was 0.08 eV off on average, or 9% of the gap (36% at worst), and mostly too high, where guessing mid-gap is 32% off. That passed our mark. The tests of the method as it's run here weren't blind: the calculation, and our rules for which values count, were refined after results on those cases had been seen, though nothing was fitted to them."}, "values": {"host_band_gap_eV": 2.32, "stable_charges": [2, 1, 0, -2], "transition_levels": [{"charges": "+2/+1", "above_valence_band_eV": 0.99, "below_conduction_band_eV": 1.33}, {"charges": "+1/0", "above_valence_band_eV": 1.06, "below_conduction_band_eV": 1.27}, {"charges": "0/-2", "above_valence_band_eV": 2.3, "below_conduction_band_eV": 0.02}]}}, "DD-RSH-CAM": {"method": {"name": "DD-RSH-CAM supercell at one k-point, with the atoms relaxed from where r²SCAN+rVV10 left them after a search in PBEsol, and also from where the other hybrid did, and corrected for its size, with r²SCAN+rVV10's changes of energy in a larger supercell of 128 atoms", "program": "Our DFT code, after the semilocal runs in VASP 6.6.1, with our own scripts for the search, the relaxations and the size correction", "known_error": "As it's run here, against 16 measured levels of s and p elements on a site (13 in Si or Ge), this method was 0.10 eV off on average, or 10% of the gap (42% at worst), and mostly too high, where guessing mid-gap is 31% off. That passed our mark. It gave no value for 2 more. The tests of the method as it's run here weren't blind: the calculation, and our rules for which values count, were refined after results on those cases had been seen, though nothing was fitted to them."}, "values": {"host_band_gap_eV": 2.81, "stable_charges": [2, 1, 0, -2], "transition_levels": [{"charges": "+2/+1", "above_valence_band_eV": 1.18, "below_conduction_band_eV": 1.62}, {"charges": "+1/0", "above_valence_band_eV": 1.19, "below_conduction_band_eV": 1.61}, {"charges": "0/-2", "above_valence_band_eV": 2.54, "below_conduction_band_eV": 0.26}], "capture_of_a_carrier": {"charge_before": 1, "captures": "electron", "zero_phonon_line_eV": 1.61, "relaxation_energy_eV": 0.54, "mean_phonon_energy_meV": null, "huang_rhys_factor": null, "classical_barrier_to_nonradiative_capture_eV": null, "emission_peak_if_radiative_eV": 1.07, "emission_width_at_300_K_eV": 0.4}}}}, "formation_energy_from_the_elements_in_mid_gap": {"about": "The guest comes from its element at 0 K, and any atom that it replaces returns to its own, so no compound limits their chemical potentials. The Fermi level is in the middle of HSE06's gap, and each method has its own lowest charge there. The elements have r²SCAN's structures and magnetic orders in each method, but for weak moments and moves worth under 0.05 eV, and any change that r²SCAN found in a larger supercell is added in each. Unless it's noted otherwise, the r²SCAN and rev-vdW-DF2 values are VASP's, shifted by our DFT code's difference from it on single points in r²SCAN. The HSE06 value comes from the same code and supercells as its levels, with no dispersion forces. The rev-vdW-DF2 value comes from single points in VASP on r²SCAN's structures and spins, at each charge within 0.5 eV of the lowest in r²SCAN. HSE06's and rev-vdW-DF2's formation energies haven't been checked against measurements.", "r²SCAN+rVV10": {"program": "VASP, shifted towards our DFT code", "charge": 0, "energy_eV": 2.78}, "HSE06": {"program": "our DFT code", "charge": 0, "energy_eV": 2.92, "by_charge_with_fermi_level_at_valence_band_top_eV": {"+2": 0.87, "+1": 1.87, "0": 2.92, "−2": 7.53}}, "rev-vdW-DF2": {"program": "VASP, shifted towards our DFT code", "charge": 0, "energy_eV": 2.36}, "agreement": {"on_the_sign": "they agree", "spread_eV": 0.56, "spread_as_percent_of_the_mean_size": 21}}, "explaining_quantities": {"about": "These are for the first supercell, and the charges that came out stable, except those whose energy is only an estimate. Each functional relaxes from the last one's structure, and stops once it's predicted to gain under 8 meV more (16 in r²SCAN, after its first step), so distances may be a few hundredths of an Å off its own minimum, or still the last one's. One k-point can split bonds that should be equal, by as much as 6% for a soft centre in a narrow gap, and so a splitting of that size doesn't show a real distortion. A guest's move off its site may be false too. Orbitals are Kohn–Sham ones at the supercell's one k-point, which misses the band edges, and count from that functional's own valence-band top with no correction for the cell's charge, so they aren't transition levels. The nearest atoms needn't all be bonded.", "host_band_edges_on_r²SCAN+rVV10's_structure_with_the_mean_potentials_aligned": {"r²SCAN+rVV10": {"valence_band_top_eV": 0.0, "conduction_band_bottom_eV": 1.84}, "HSE06": {"valence_band_top_eV": -0.28, "conduction_band_bottom_eV": 2.05}}, "host_static_permittivity_in_r²SCAN_principal_values": [10.3, 10.3, 10.3], "r²SCAN+rVV10": {"moments_and_shares": "within VASP's atomic spheres", "nearest_atoms_of_the_replaced_atom_Å": {"Te": [2.63, 2.63, 2.64, 2.64]}, "by_charge": {"+2": {"no_atom_moved_in_this_functional": true, "nearest_atoms_Å": {"Te": [2.59, 2.59, 2.59, 2.59]}, "guest_off_its_site_Å": 0.01, "largest_move_of_a_host_atom_Å": 0.1, "the_cell's_moment_μB": 0, "highest_filled_orbital": {"eV": -0.18, "percent_on_the_guest": 0}, "lowest_empty_orbital": {"eV": 1.12, "percent_on_the_guest": 27}}, "+1": {"no_atom_moved_in_this_functional": true, "nearest_atoms_Å": {"Te": [2.66, 2.67, 2.7, 2.7]}, "guest_off_its_site_Å": 0.07, "largest_move_of_a_host_atom_Å": 0.11, "the_cell's_moment_μB": 1, "moment_on_the_guest_μB": 0.17, "highest_filled_orbital": {"eV": 0.74, "percent_on_the_guest": 25}, "lowest_empty_orbital": {"eV": 1.23, "percent_on_the_guest": 26}}, "0": {"nearest_atoms_Å": {"Te": [2.67, 2.68, 2.7], "Zn": [3.04, 3.06, 3.08]}, "guest_off_its_site_Å": 1.82, "largest_move_of_a_host_atom_Å": 0.21, "the_cell's_moment_μB": 0, "highest_filled_orbital": {"eV": -0.03, "percent_on_the_guest": 0}, "lowest_empty_orbital": {"eV": 2.01, "percent_on_the_guest": 22}}, "-2": {"nearest_atoms_Å": {"Zn": [2.4, 2.43], "Te": [2.61, 2.98]}, "guest_off_its_site_Å": 1.11, "largest_move_of_a_host_atom_Å": 1.31, "the_cell's_moment_μB": 0, "highest_filled_orbital": {"eV": 0.56, "percent_on_the_guest": 14}, "lowest_empty_orbital": {"eV": 1.72, "percent_on_the_guest": 32}}}}, "HSE06": {"moments_and_shares": "Hirshfeld's and Voronoi's, in our DFT code", "nearest_atoms_of_the_replaced_atom_Å": {"Te": [2.63, 2.63, 2.64, 2.64]}, "by_charge": {"+2": {"nearest_atoms_Å": {"Te": [2.56, 2.56, 2.56, 2.56]}, "guest_off_its_site_Å": 0.0, "largest_move_of_a_host_atom_Å": 0.1, "the_cell's_moment_μB": 0, "highest_filled_orbital": {"eV": -0.22, "percent_on_the_guest": 0}, "lowest_empty_orbital": {"eV": 1.73, "percent_on_the_guest": 20}}, "+1": {"nearest_atoms_Å": {"Te": [2.62, 2.63, 2.67, 2.67]}, "guest_off_its_site_Å": 0.08, "largest_move_of_a_host_atom_Å": 0.09, "the_cell's_moment_μB": 1, "moment_on_the_guest_μB": 0.2, "highest_filled_orbital": {"eV": 0.95, "percent_on_the_guest": 21}, "lowest_empty_orbital": {"eV": 1.73, "percent_on_the_guest": 20}}, "0": {"nearest_atoms_Å": {"Te": [2.64, 2.64, 2.66], "Zn": [3.05, 3.07, 3.08]}, "guest_off_its_site_Å": 1.82, "largest_move_of_a_host_atom_Å": 0.25, "the_cell's_moment_μB": 0, "highest_filled_orbital": {"eV": -0.07, "percent_on_the_guest": 3}, "lowest_empty_orbital": {"eV": 2.52, "percent_on_the_guest": 25}}, "-2": {"nearest_atoms_Å": {"Zn": [2.41, 2.45], "Te": [2.6, 2.93]}, "guest_off_its_site_Å": 1.16, "largest_move_of_a_host_atom_Å": 1.31, "the_cell's_moment_μB": 0, "highest_filled_orbital": {"eV": 0.65, "percent_on_the_guest": 19}, "lowest_empty_orbital": {"eV": 2.26, "percent_on_the_guest": 35}}}}, "DD-RSH-CAM": {"moments_and_shares": "Hirshfeld's and Voronoi's, in our DFT code", "nearest_atoms_of_the_replaced_atom_Å": {"Te": [2.63, 2.63, 2.64, 2.64]}, "by_charge": {"+2": {"nearest_atoms_Å": {"Te": [2.54, 2.54, 2.54, 2.54]}, "guest_off_its_site_Å": 0.0, "largest_move_of_a_host_atom_Å": 0.1, "the_cell's_moment_μB": 0, "highest_filled_orbital": {"eV": -0.22, "percent_on_the_guest": 0}, "lowest_empty_orbital": {"eV": 2.01, "percent_on_the_guest": 20}}, "+1": {"nearest_atoms_Å": {"Te": [2.62, 2.62, 2.66, 2.66]}, "guest_off_its_site_Å": 0.1, "largest_move_of_a_host_atom_Å": 0.1, "the_cell's_moment_μB": 1, "moment_on_the_guest_μB": 0.21, "highest_filled_orbital": {"eV": 1.03, "percent_on_the_guest": 21}, "lowest_empty_orbital": {"eV": 2.02, "percent_on_the_guest": 21}}, "0": {"nearest_atoms_Å": {"Te": [2.64, 2.64, 2.66], "Zn": [3.05, 3.06, 3.08]}, "guest_off_its_site_Å": 1.84, "largest_move_of_a_host_atom_Å": 0.29, "the_cell's_moment_μB": 0, "highest_filled_orbital": {"eV": -0.04, "percent_on_the_guest": 17}, "lowest_empty_orbital": {"eV": 2.86, "percent_on_the_guest": 26}}, "-2": {"nearest_atoms_Å": {"Zn": [2.45, 2.51], "Te": [2.61, 2.76]}, "guest_off_its_site_Å": 1.23, "largest_move_of_a_host_atom_Å": 1.41, "the_cell's_moment_μB": 0, "highest_filled_orbital": {"eV": 0.79, "percent_on_the_guest": 23}, "lowest_empty_orbital": {"eV": 2.76, "percent_on_the_guest": 31}}}}}, "structure": {"host": {"relaxed_in": "r²SCAN+rVV10", "relaxed_by": "our DFT code", "cell": {"a": 6.081}, "sites": [["Zn", "4a", 0, 0, 0], ["Te", "4c", 0.25, 0.25, 0.25]], "starting_structure": "a measured one from the Crystallography Open Database"}, "defect_in_r²SCAN+rVV10": {"supercell_vectors_Å": [[9.122, 0.0, -9.122], [0.0, 9.122, -9.122], [9.122, 9.122, 0.0]], "the_16_nearest_atoms_from_the_guest_by_charge_Å": {"+2": [["Te", 1.5, 1.48, 1.5], ["Te", -1.5, 1.48, -1.5], ["Te", -1.49, -1.51, 1.49], ["Te", 1.49, -1.51, -1.49], ["Zn", -3.07, 0.07, 3.07], ["Zn", 3.07, -3.08, 0.08], ["Zn", -3.07, -3.08, -0.08], ["Zn", -0.08, -3.08, -3.07], ["Zn", 0.08, -3.08, 3.07], ["Zn", 3.08, 0.07, -3.08], ["Zn", -3.08, 3.08, 0.07], ["Zn", 3.08, 3.08, -0.07], ["Zn", 0.07, 3.08, -3.08], ["Zn", -3.08, -0.08, -3.08], ["Zn", 3.08, -0.08, 3.08], ["Zn", -0.08, 3.08, 3.09]], "+1": [["Te", 1.51, 1.58, 1.51], ["Te", -1.51, 1.61, -1.5], ["Te", -1.58, -1.48, 1.61], ["Te", 1.62, -1.48, -1.58], ["Zn", -0.01, -2.99, -3.05], ["Zn", -3.05, -3.0, -0.01], ["Zn", -3.04, 0.03, -3.04], ["Zn", 0.04, -3.0, 3.08], ["Zn", 3.08, -3.0, 0.04], ["Zn", 3.06, 0.02, 3.06], ["Zn", -3.08, 0.11, 3.1], ["Zn", 3.11, 0.11, -3.08], ["Zn", 0.06, 3.13, -3.06], ["Zn", -3.06, 3.13, 0.06], ["Zn", 3.08, 3.13, -0.04], ["Zn", -0.04, 3.13, 3.08]], "0": [["Te", 0.39, 0.43, 2.61], ["Te", -2.6, 0.46, -0.4], ["Te", 0.49, -2.61, -0.48], ["Zn", 1.98, 2.01, 1.13], ["Zn", -1.12, 2.03, -1.99], ["Zn", 2.04, -1.09, -2.03], ["Te", 0.46, 0.47, -3.49], ["Te", 3.5, 0.47, -0.45], ["Te", 0.45, 3.52, -0.45], ["Te", -2.46, -2.43, 2.46], ["Zn", -4.1, -1.07, -1.98], ["Zn", -1.1, -4.1, -1.98], ["Zn", 1.99, -1.08, 4.12], ["Zn", 1.99, -4.11, 1.12], ["Zn", -1.14, 2.02, 4.14], ["Zn", -4.14, 2.02, 1.14]], "-2": [["Zn", 0.41, -1.12, 2.08], ["Zn", -2.15, -1.0, -0.52], ["Te", 1.76, -0.49, -1.87], ["Te", 1.34, 2.38, 1.2], ["Te", -2.21, -0.97, 2.08], ["Te", -1.38, 2.45, -1.55], ["Zn", 3.2, -2.02, -0.25], ["Zn", 0.13, -2.0, -3.32], ["Te", 1.59, -3.4, 1.3], ["Te", -1.43, -3.35, -1.67], ["Zn", 3.03, 1.15, 2.83], ["Zn", -3.13, 1.21, 2.99], ["Zn", -2.99, 1.19, -3.2], ["Te", 1.57, -0.43, 4.36], ["Zn", 3.12, 1.25, -3.25], ["Te", -4.47, -0.41, -1.7]]}}}, "notes": {"on all the methods": ["Charges from +2 to −4 were calculated, in a supercell of 54 atoms whose images lie 12.9 Å apart. There, at one mean-value k-point, away from Γ, VASP relaxed 88 defect structures with PBEsol, and then, with r²SCAN+rVV10, the best at each charge that the defect held. A relaxation stops, often at its first step in the second functional, once it is predicted to gain under 4 meV more in the first or 8 meV in the second (16 after its first step), and that gain is counted. One that runs out of steps may have up to 50 meV left. The size correction (after Kumagai and Oba) uses a static permittivity of 10.3. Of the structures in PBEsol, 40 began from random distortions, at charges of +2, +1, 0, −1, −2 and −3. Where PBEsol left other forms near the best there, the lowest few were relaxed in r²SCAN+rVV10 too. Last, 15 in PBEsol began from the best structure of a nearby charge, which led to a lower state at a charge of −2. That stage, with its finds carried to nearby charges, lowered the first supercell's own state by 0.32 eV at −2. Since the first supercell's size can decide between close structures, three more of them, at a charge of −2, were relaxed in r²SCAN+rVV10 in a larger one too. No clearly lower state came of that.", "That near the conduction-band bottom, and at so high a charge, (0/−2) may not lie in the gap at all, given the error of the correction for the cell's size.", "Only the nearest neighbours are listed, so longer bonds may be left out.", "Every value leaves out spin–orbit coupling, which in r²SCAN+rVV10 narrows the host's gap by 0.27 eV (15%).", "The host was relaxed with its symmetry kept. On a coarser k-mesh that both codes took, VASP's gap with the supercell's PAW files differs from our DFT code's in HSE06 by −0.140 eV (−6.0%), and in DD-RSH-CAM by −0.109 eV (−3.9%). The conduction-band bottom is set by our DFT code's gap, so depths below it from VASP's cells would change by as much against VASP's own.", "DD-RSH-CAM's share of exact exchange comes from the electronic permittivity in r²SCAN, and wasn't made self-consistent. Fitted to the screening in the random-phase approximation on r²SCAN's bands, its inverse range is 1.19 Å⁻¹.", "The search can still miss a lower structure. In 91 settled defects of a random sample, twelve further random starting structures at each charge that they held lowered the least energy at some Fermi level by over 0.1 eV in 11, in r²SCAN's first supercell. The median of those falls was 0.4 eV (17% of the gap), and the largest 1.9 eV. Counting unstable charges too, 27 of 424 states fell by over 0.1 eV. This record's values include no such further random structures.", "At a charge of −2, the search's last stage replaced its earlier state, for a gain of under 0.5 eV. That earlier state could still be the lower in a larger supercell or a hybrid.", "To scale any error here, 0.1 eV is 4.3% of this crystal's gap in HSE06. The tests and other runs of ours that the methods' notes cite mostly used earlier builds of the programs."], "on r²SCAN+rVV10": ["Aligned by the mean electrostatic potential, HSE06's valence-band top lies 0.28 eV below r²SCAN+rVV10's, and its conduction-band bottom 0.21 eV above r²SCAN+rVV10's, whose gap is 1.84 eV with the supercell's settings. Unless it is said below, a deep level stays put while those edges move, so its depth changes by that edge's shift.", "With r²SCAN+rVV10, VASP also relaxed the states that are stable or nearly so in a larger supercell, of 128 atoms whose images lie 17.2 Å apart, and corrected them likewise. That changed their energies by −0.04 eV at +2, +0.03 eV at +1, +0.01 eV at 0, +0.11 eV at −1, +0.45 eV at −2 and +0.39 eV at −3. The results include those changes, while the structures and the relaxation that follows a capture are the first cell's. Any other charge takes the change of the nearest one that was repeated. Counting from the valence-band top, the first cell alone gave (+2/+1) at 0.81 eV; (+1/0) at 1.09 eV; (0/−2) at 1.99 eV. A still larger cell might move (0/−2) by up to as much again, either way.", "The level (0/−2) takes more than one electron at once (negative U), and there the charge −1 lies 0.14 eV higher.", "At a charge of +2, it has 4 Te at 2.59 Å, where Zn had 4 Te at 2.63 Å. At a charge of +1, with one unpaired electron and 76% of the atoms' spin on one Si and three Te, it has 4 Te at 2.66 to 2.70 Å, where Zn had 4 Te at 2.63 Å. At a charge of 0, it has 3 Te at 2.67 to 2.70 Å and 3 Zn at 3.04 to 3.08 Å, where Zn had 4 Te at 2.63 Å (of which 1 Te is now 4.25 Å away), and lies 1.8 Å off the site. At a charge of −2, it has 2 Zn at 2.40 to 2.43 Å and 1 Te at 2.61 Å, where Zn had 4 Te at 2.63 Å (of which 3 Te are now 2.98 to 3.22 Å away), and lies 1.1 Å off the site, and 2 Zn atoms have moved 1.2 to 1.3 Å towards the defect's site.", "At a charge of +1 the defect can capture an electron from the conduction-band bottom, which frees 1.26 eV. The atoms then rearrange, by 10.4 amu^½ Å in mass-weighted distance, and give 0.42 eV to phonons, so the emission peaks at 0.84 eV. Of that relaxation, 0.05 eV is the correction for the cell's size, mostly for the ions' polarisation beyond it. The motion and its forces are only those within the cell. An atom moves by 1.5 Å or more, even to the nearest copy of the final structure. Any error in HSE06's gap passes into these energies. One pair of parabolas doesn't describe so long a move, so the phonons' energy, the Huang–Rhys factor and the barrier can't be trusted. In our tests of an earlier version of this method in GaN, emission peaks were 0.15 to 0.9 eV too low, or 4 to 26% of its gap.", "With the Fermi level at the valence-band top, the formation energy is 12.09 eV at a charge of −4. By these runs that charge is never stable, and in a larger cell the defect may not keep it.", "With the Fermi level less than 0.04 eV above the valence-band top its energy is below zero, so it would form until it had pushed the Fermi level back.", "At a charge of −3, where it isn't stable, the last carriers may be the band's own, which only so small a cell holds near the defect. The level (0/−2) lies inside r²SCAN's own conduction band, and would leave the gap if it moved with that edge to HSE06's. The charge +1 is stable by only 0.09 eV, which is within this method's error, so it may not be stable at all.", "The chemical potentials rest on energies at 0 K in r²SCAN+rVV10, by our DFT code, of the elements, the host and any competing phases, each relaxed within its symmetry and searched for lower magnetic states in small cells. Those phases were picked from lists of known and predicted crystals by earlier calculations and learned potentials' estimates, so one may have been missed. Unmeasured cells that seem to be only the host with a little of the guest weren't counted.", "The potentials depend on a compound of which our lists have no measured structure. If it isn't really so stable, the defect would usually cost less."], "on HSE06": ["Our DFT code then relaxed the perfect cell and eight of the defect's structures in HSE06, on the same lattice but without dispersion forces. The perfect cell's atoms hardly moved. The valence-band top is the perfect cell's highest level, moved by HSE06's step from its k-point to the true top, and the gap of 2.3 eV is HSE06's by our DFT code.", "At each structure's end our DFT code searched for a lower electronic state, with the net spin free. The atoms were held in that search, so it can miss a state that is lower only once they have moved. For the states that count it found none more than 0.03 eV lower.", "At a charge of −2 the defect was also relaxed from the structure and spin that it has in DD-RSH-CAM, which gave no clearly lower state that it holds tightly.", "With r²SCAN+rVV10, VASP also relaxed the states that are stable or nearly so in a larger supercell, of 128 atoms whose images lie 17.2 Å apart, and corrected them likewise. That changed their energies by −0.04 eV at +2, +0.03 eV at +1, +0.01 eV at 0, +0.11 eV at −1, +0.45 eV at −2 and +0.39 eV at −3. HSE06 wasn't run in that cell, and its energies at those charges are given the same changes. A still larger cell might move a level by up to as much again, either way. Any other charge takes the change of the nearest one that was repeated.", "It takes more than one electron at once (negative U), and there the charge −1 lies 0.15 eV higher.", "Counting from the valence-band top, the study from r²SCAN+rVV10's energies, in the same gap, has (+2/+1) at 0.88 eV; (+1/0) at 1.07 eV; (0/−2) at 2.21 eV.", "At a charge of +2, it has 4 Te at 2.56 Å, where Zn had 4 Te at 2.63 Å. At a charge of +1, with one unpaired electron and 76% of the atoms' spin on one Si and four Te, it has 4 Te at 2.62 to 2.67 Å, where Zn had 4 Te at 2.63 Å. At a charge of 0, it has 3 Te at 2.65 Å and 3 Zn at 3.05 to 3.08 Å, where Zn had 4 Te at 2.63 Å (of which 1 Te is now 4.21 Å away), and lies 1.8 Å off the site. At a charge of −2, it has 2 Zn at 2.41 to 2.45 Å and 2 Te at 2.60 to 2.93 Å, where Zn had 4 Te at 2.63 Å (of which 2 Te are now 3.19 to 3.26 Å away), and lies 1.2 Å off the site, and 2 Zn atoms have moved 1.1 to 1.3 Å towards the defect's site.", "The defect's own relaxation in HSE06 gained 0.02 eV at +2, 0.01 eV at +1, 0.01 eV at 0, 0.01 eV at −1, 0.03 eV at −2, 0.02 eV at −3 and 0.02 eV at −4.", "The atoms then rearrange, by 10.4 amu^½ Å in mass-weighted distance, and give 0.49 eV to phonons, so the emission peaks at 0.78 eV. Of that relaxation, 0.05 eV is the correction for the cell's size, mostly for the ions' polarisation beyond it. The motion and its forces are only those within the cell. An atom moves by 1.5 Å or more, even to the nearest copy of the final structure. Any error in HSE06's gap passes into these energies. One pair of parabolas doesn't describe so long a move, so the phonons' energy, the Huang–Rhys factor and the barrier can't be trusted. This hybrid's light, as it's calculated here, wasn't checked against measurement.", "The charge +1 is stable by only 0.04 eV, which is within this method's error, so it may not be stable at all."], "on DD-RSH-CAM": ["Our DFT code then relaxed the perfect cell and eight of the defect's structures in DD-RSH-CAM, on the same lattice but without dispersion forces. The perfect cell's atoms hardly moved. The valence-band top is the perfect cell's highest level, moved by DD-RSH-CAM's step from its k-point to the true top, and the gap of 2.8 eV is DD-RSH-CAM's by our DFT code. DD-RSH-CAM's share of exact exchange falls from 100% at short range to 13% at long range, which is the inverse of the crystal's electronic permittivity, and is half way between at 0.4 Å.", "At each structure's end our DFT code searched for a lower electronic state, with the net spin free. The atoms were held in that search, so it can miss a state that is lower only once they have moved. For the states that count it found none more than 0.03 eV lower.", "At a charge of −2 the defect was also relaxed from the structure and spin that it has in HSE06, which gave no clearly lower state that it holds tightly.", "With r²SCAN+rVV10, VASP also relaxed the states that are stable or nearly so in a larger supercell, of 128 atoms whose images lie 17.2 Å apart, and corrected them likewise. That changed their energies by −0.04 eV at +2, +0.03 eV at +1, +0.01 eV at 0, +0.11 eV at −1, +0.45 eV at −2 and +0.39 eV at −3. DD-RSH-CAM wasn't run in that cell, and its energies at those charges are given the same changes. A still larger cell might move a level by up to as much again, either way. Any other charge takes the change of the nearest one that was repeated.", "As the Fermi level rises through the gap, the defect's charge goes from +2 to +1, then 0, then −2. (+2/+1) lies 1.18 eV above the valence-band top and 1.62 eV below the conduction-band bottom. (+1/0) lies 1.19 eV above the valence-band top and 1.61 eV below the conduction-band bottom. (0/−2) lies 2.54 eV above the valence-band top and 0.26 eV below the conduction-band bottom. It takes more than one electron at once (negative U), and there the charge −1 lies 0.14 eV higher.", "Counting from the valence-band top, the study from r²SCAN+rVV10's energies, in HSE06's gap of 2.3 eV, has (+2/+1) at 0.88 eV; (+1/0) at 1.07 eV; (0/−2) at 2.21 eV. That puts (+2/+1) 1.44 eV, (+1/0) 1.26 eV and (0/−2) 0.12 eV below HSE06's conduction-band bottom.", "At a charge of +2, it has 4 Te at 2.54 Å, where Zn had 4 Te at 2.63 Å. At a charge of +1, with one unpaired electron and 77% of the atoms' spin on one Si and four Te, it has 4 Te at 2.62 to 2.66 Å, where Zn had 4 Te at 2.63 Å. At a charge of 0, it has 3 Te at 2.64 Å and 3 Zn at 3.05 to 3.08 Å, where Zn had 4 Te at 2.63 Å (of which 1 Te is now 4.18 Å away), and lies 1.8 Å off the site. At a charge of −2, it has 2 Zn at 2.45 to 2.51 Å and 2 Te at 2.61 to 2.76 Å, where Zn had 4 Te at 2.63 Å (of which 2 Te are now 3.18 to 3.44 Å away), and lies 1.2 Å off the site, and one Zn atom has moved 1.4 Å towards the defect's site.", "At a charge of −4 it can rearrange, but the best such structure that was found misses being stable by 0.80 eV where it comes nearest: it has 2 Zn at 2.34 Å and 1 Te at 2.71 Å, where Zn had 4 Te at 2.63 Å (of which 3 Te are now 2.94 to 3.19 Å away), and lies 1.4 Å off the site, and one Te atom has moved 1.5 Å away from the defect's site.", "The defect's own relaxation in DD-RSH-CAM gained 0.04 eV at +2, 0.03 eV at +1, 0.04 eV at 0, 0.04 eV at −1, 0.11 eV at −2, 0.06 eV at −3 and 0.09 eV at −4.", "At a charge of +1 the defect can capture an electron from the conduction-band bottom, which frees 1.61 eV. The atoms then rearrange, by 10.6 amu^½ Å in mass-weighted distance, and give 0.54 eV to phonons, so the emission peaks at 1.07 eV. Of that relaxation, 0.05 eV is the correction for the cell's size, mostly for the ions' polarisation beyond it. The motion and its forces are only those within the cell. An atom moves by 1.5 Å or more, even to the nearest copy of the final structure. Any error in DD-RSH-CAM's gap passes into these energies. One pair of parabolas doesn't describe so long a move, so the phonons' energy, the Huang–Rhys factor and the barrier can't be trusted. This hybrid's light, as it's calculated here, wasn't checked against measurement.", "The charge +1 is stable by only 0.01 eV, which is within this method's error, so it may not be stable at all."]}, "run_times": ["HSE06 single point, with a search for lower states, in our DFT code, 2 runs (54 atoms): 77 to 269 s each on 8 vCPUs (AMD EPYC).", "HSE06 relaxation, with a search for lower states, in our DFT code, 10 runs (54 atoms): 138 to 1,576 s each on 8 vCPUs (AMD EPYC, Intel Xeon).", "HSE06 band edges of the host in our DFT code (2 atoms): 6 s on 16 vCPUs (AMD EPYC).", "DD-RSH-CAM single point, with a search for lower states, in our DFT code, 2 runs (54 atoms): 226 to 371 s each on 8 vCPUs (AMD EPYC, Intel Xeon).", "DD-RSH-CAM relaxation, with a search for lower states, in our DFT code, 11 runs (54 atoms): 108 to 1,499 s each on 8 vCPUs (AMD EPYC, Intel Xeon).", "DD-RSH-CAM band edges of the host in our DFT code (2 atoms): 7 s on 16 vCPUs (AMD EPYC).", "HSE06 single point of a reference in our DFT code, 2 runs (2 atoms): 7 to 15 s each on 8 vCPUs (AMD EPYC).", "r²SCAN+rVV10 single point, with a search for lower states, in our DFT code, 5 runs (54 atoms): 54 to 195 s each on 8 vCPUs (AMD EPYC, Intel Xeon).", "r²SCAN+rVV10 single point of a reference in our DFT code, 2 runs (2 atoms): 5 to 6 s each on 8 vCPUs (AMD EPYC).", "G₀W₀ of the host in our DFT code (2 atoms): 7 s on 16 vCPUs (AMD EPYC).", "G₀W₀ of a doped supercell in our DFT code, 3 runs (54 atoms): 87 to 195 s each on 16 vCPUs (AMD EPYC, Intel Xeon)."]}